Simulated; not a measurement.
{"formula": "Ba3Nb4O12", "space_group": "Im-3m", "property": "electric field gradients and quadrupole couplings", "method": {"name": "r²SCAN", "program": "dft", "known_error": "In our tests on 74 crystals, 83 quadrupole couplings of various elements lay typically 10% from the measured ones, and within 25% four times in five, though small ones can be far off."}, "notes": ["The gradients are for atoms at rest. Vzz is the tensor's principal value of largest size. A coupling is the size of eQVzz/h, for the isotope's tabulated quadrupole moment Q (Stone, IAEA, INDC(NDS)-0833, 2021)."], "caution": "Some of these results are doubtful; see the notes after them.", "structure": {"cell": {"a": 8.104}, "sites": [["Ba", "6b", 0, 0.5, 0.5], ["Nb", "8c", 0.25, 0.25, 0.25], ["O", "24h", 0, 0.2541, 0.2541]], "relaxed_in": "r²SCAN", "starting_structure": "a calculated one from the Alexandria database"}, "values": {"sites": {"Ba": {"Vzz_1e21_V_per_m2": 0.69, "asymmetry": 0.0, "isotope": "137Ba", "quadrupole_coupling_size_MHz": 3.93, "highest_NQR_line_MHz": 1.96}, "Nb": {"Vzz_1e21_V_per_m2": 2.72, "asymmetry": 0.0, "Vzz_axis": "along ⟨111⟩", "isotope": "93Nb", "quadrupole_coupling_size_MHz": 21.0, "highest_NQR_line_MHz": 3.5}, "O": {"Vzz_1e21_V_per_m2": 1.41, "asymmetry": 0.79, "isotope": "17O", "quadrupole_coupling_size_MHz": 0.871, "highest_NQR_line_MHz": 0.238}}}, "ground_state": {"method": "r²SCAN", "program": "dft", "energy_above_hull_meV_per_atom": 11, "magnetic_order": "none"}, "notes_on_the_results": {"notes": ["At Nb, a coarser mesh of k-points changes the gradient by 5%.", "Among the atoms of Nb, Vzz lies along 4 different directions.", "By Löwdin's projections, Nb's d orbitals hold 3.18 electrons, and dxy + dx²−y² − (dxz + dyz)/2 − dz² is +0.08, with z along the axis of Vzz. These counts move charge from anions to cations, so they compare only between sites with like neighbours, and to about 0.03 electron. A positive imbalance makes Vzz more positive, but uneven p orbitals, which aren't counted, often outweigh it.", "At Ba and O, a coarser mesh of k-points may change the gradient by up to a quarter, or by 0.04 × 10²¹ V/m² where it is small."]}, "run_times": {"this_property": ["r²SCAN single point with electric field gradients (19 atoms, 9×9×9 k-mesh): 5 s on 16 vCPUs (AMD EPYC).", "r²SCAN single point with electric field gradients (19 atoms, 7×7×7 k-mesh): 9 s on 4 vCPUs (AMD EPYC).", "r²SCAN single point (19 atoms, 7×7×7 k-mesh): 13 s on 4 vCPUs (AMD EPYC).", "Together these used 2.8 vCPU-minutes."]}}